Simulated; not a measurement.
{"formula": "LaCuZnP2", "space_group": "P3m1", "property": "effective masses", "method": {"name": "r²SCAN without spin–orbit coupling or phonons, as the bare bands' conductivity masses, averaged over each edge's carriers at 300 K", "program": "The DFT code and BoltzTraP2 26.3.1"}, "notes": ["A carrier's mass is the harmonic mean over directions.", "The distance to the next band is the least at one k-point, among the states within 0.1 eV of the edge.", "Spin–orbit coupling splits a degenerate valence top, and can make the holes' density-of-states mass lighter."], "caution": "Some of these results are doubtful; see the notes after them.", "structure": {"cell": {"a": 4.055, "c": 6.789}, "sites": [["La", "1a", 0, 0, 0], ["Cu", "1b", "1/3", "2/3", 0.349], ["Zn", "1c", "2/3", "1/3", 0.6084], ["P", "1b", "1/3", "2/3", 0.7153], ["P", "1c", "2/3", "1/3", 0.2556]], "relaxed_in": "r²SCAN", "starting_structure": "a calculated one from the Alexandria database"}, "values": {"electron_mass_mₑ": 0.36, "electron_masses_by_direction_mₑ": {"in the ab plane": 0.43, "along c": 0.27}, "electron_density_of_states_mass_mₑ": 1.0, "effective_density_of_conduction_states_at_300_K_per_cm3": 2.6e+19, "conduction_bottom_at": "L", "distance_to_the_next_conduction_band_eV": 1.53, "hole_mass_mₑ": 0.38, "hole_masses_by_direction_mₑ": {"in the ab plane": 0.32, "along c": 0.67}, "hole_density_of_states_mass_mₑ": 0.77, "effective_density_of_valence_states_at_300_K_per_cm3": 1.7e+19, "valence_top_at": "Γ", "distance_to_the_next_valence_band_eV": 0.0}, "ground_state": {"method": "r²SCAN", "program": "dft", "energy_above_hull_meV_per_atom": 0, "magnetic_order": "none"}, "notes_on_the_results": {"notes": ["Two bands meet at the valence top.", "The gap of these bands, 0.26 eV, is well under HSE06's with spin–orbit coupling, 0.48, so a light band's mass is probably too light.", "The remaining notes are on the crystal's structure and ground state.", "In r²SCAN, a gap as narrow as this crystal's is often half the real one, or less."], "on_the_method": {"known_error": "These bands' gap is far from HSE06's, which our tests don't cover, and a light band's mass can then be off by a factor of two or more."}}, "run_times": {"this_property": ["r²SCAN single point with band energies, 5 runs (5 atoms, 288 k-points): from 9 s (bands at 72 k-points) to 20 s (bands at 320 k-points) on 4 vCPUs (AMD EPYC), summing to 78 s.", "BoltzTraP2, band interpolation and Boltzmann transport (5 atoms, 4 bands, 542 irreducible k-points): 9 s on 4 vCPUs (Intel Xeon).", "Together these used 5.8 vCPU-minutes."]}}